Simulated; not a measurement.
{"formula": "BaSrHf2O6", "space_group": "I-42m", "property": "lattice thermal conductivity", "of": {"temperature_K": 300}, "method": {"name": "harmonic phonons by finite displacements in r²SCAN", "program": "Our DFT code for the forces and phonopy 4.13 for the interpolation, with our own scripts for the force constants and sums", "known_error": "In our tests of r²SCAN, 11 of 136 crystals with a measured structure had an imaginary mode, and in 7 crystals whose lowest mode was at 20i to 73i cm⁻¹, VASP's lay within 9 cm⁻¹ of it."}, "notes": ["The values leave out spin–orbit coupling.", "The remaining notes are on the crystal's structure and ground state.", "The gap in r²SCAN is typically 20 to 30% too narrow, by our tests."], "caution": "Some of these results are doubtful; see the notes after them.", "values": {"conductivity_W_per_m_K": null}, "structure": {"cell": {"a": 5.824, "c": 8.34}, "sites": [["Ba", "2a", 0, 0, 0], ["Sr", "2b", 0, 0, 0.5], ["Hf", "4d", 0, 0.5, 0.25], ["O", "4c", 0, 0.5, 0], ["O", "8i", 0.212, 0.212, 0.2595]], "relaxed_in": "r²SCAN", "starting_structure": "a calculated one from the Alexandria database"}, "ground_state": {"method": "r²SCAN", "program": "our DFT code", "energy_above_hull_meV_per_atom": 14, "magnetic_order": "none"}, "notes_on_the_results": {"notes": ["No conductivity was calculated, since the Boltzmann equation needs every phonon to be real.", "There are imaginary modes at 1 of the 4 wavevectors that were calculated. The lowest calculated mode is 35i cm⁻¹ at Γ. It has 84% of its kinetic energy on O and 16% on Sr. O moves furthest. So the crystal would distort at 0 K, unless zero-point motion prevents it. Heat can make such a structure stable, which harmonic phonons can't show."]}, "run_times": {"this_property": ["Our DFT code, r²SCAN single point, 43 runs: from 7 s (10 atoms, 4×4×4 k-mesh) to 32 s (20 atoms, 32 k-points) on 4 vCPUs (AMD EPYC), summing to 15 min.", "Our DFT code, r²SCAN DFPT permittivity and Born charges with their ground state (10 atoms, 75 k-points, further k-points of its own for the field's response): 24 s on 4 vCPUs (AMD EPYC).", "phonopy, phonon spectrum and thermal properties from given force constants (10 atoms): 3 s on 4 vCPUs (AMD EPYC).", "phonopy, phonon density of states from given force constants (10 atoms): 2 s on 4 vCPUs (AMD EPYC).", "Together these used 62 vCPU-minutes."]}}